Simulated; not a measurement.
{"formula": "Sc4Mg3Zn", "space_group": "P4/mmm", "property": "electric field gradients and quadrupole couplings", "method": {"name": "r²SCAN", "program": "dft", "known_error": "In our tests on 74 crystals, none a known magnet or with a U, 83 quadrupole couplings lay typically 10% from the measured ones, but small ones can be far off, and in four salts with nearly degenerate d orbitals Fe's Mössbauer splittings were mostly 1.6 to 3 times too large."}, "notes": ["The gradients are for atoms at rest. Vzz is the tensor's principal value of largest size. A coupling is the size of eQVzz/h, for the isotope's tabulated quadrupole moment Q (Stone, IAEA, INDC(NDS)-0833, 2021). A site's number counts its element's sites in the structure's order.", "The gradients are those of the magnetic state, whose order, uneven filling of the orbitals or slight distortion can give a site a gradient or an asymmetry that the structure's symmetry forbids. Where it makes a site's atoms differ, the largest is given. An NQR line leaves out the hyperfine field of that order, which would split it."], "caution": "Some of these results are doubtful; see the notes after them.", "values": {"sites": {"Sc1": {"Vzz_1e21_V_per_m2": 0.69, "asymmetry": 0.0, "Vzz_axis": "along c", "isotope": "45Sc", "quadrupole_coupling_size_MHz": 3.68, "highest_NQR_line_MHz": 0.788}, "Sc2": {"Vzz_1e21_V_per_m2": 0.34, "asymmetry": 0.0, "Vzz_axis": "along c (towards a neighbouring Sc)", "isotope": "45Sc", "quadrupole_coupling_size_MHz": 1.79, "highest_NQR_line_MHz": 0.384}, "Mg1": {"Vzz_1e21_V_per_m2": 0.07, "asymmetry": 0.0, "isotope": "25Mg", "quadrupole_coupling_size_MHz": 0.331, "highest_NQR_line_MHz": 0.099}, "Mg2": {"Vzz_1e21_V_per_m2": 0.09, "asymmetry": 0.0, "isotope": "25Mg", "quadrupole_coupling_size_MHz": 0.43, "highest_NQR_line_MHz": 0.129}, "Zn": {"Vzz_1e21_V_per_m2": -0.72, "asymmetry": 0.0, "isotope": "67Zn", "quadrupole_coupling_size_MHz": 2.13, "highest_NQR_line_MHz": 0.639}}}, "structure": {"cell": {"a": 3.468, "c": 14.659}, "sites": [["Sc", "2g", 0, 0, 0.1306], ["Sc", "2g", 0, 0, 0.3925], ["Mg", "1c", 0.5, 0.5, 0], ["Mg", "2h", 0.5, 0.5, 0.2597], ["Zn", "1d", 0.5, 0.5, 0.5]], "relaxed_in": "r²SCAN", "starting_structure": "a calculated one from the Alexandria database"}, "ground_state": {"method": "r²SCAN", "program": "dft", "energy_above_hull_meV_per_atom": 10, "magnetic_order": "antiferromagnetic", "kind_of_order_is_decided_in_this_method": false}, "notes_on_the_results": {"notes": ["At Sc2, a coarser mesh of k-points changes the gradient by 7%.", "At Mg1, Mg2 and Zn, a coarser mesh of k-points may change the gradient by up to a quarter, or by 0.04 × 10²¹ V/m² where it is small.", "The remaining notes are on the crystal's structure and ground state.", "The magnetic order is undecided, since the lowest states are too close to rank with confidence. DFT often gives a metal weak moments that the real one lacks, so this one's may not be real."]}, "run_times": {"this_property": ["r²SCAN single point with electric field gradients, 2 runs (16 atoms, spin-polarised): 36 s (242 k-points) and 60 s (676 k-points) on 16 vCPUs (AMD EPYC)."]}}